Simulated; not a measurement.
{"formula": "CeReB4", "space_group": "Pbam", "property": "relaxed structure and formation energy", "method": {"name": "r²SCAN", "program": "dft", "known_error": "On alloys and other crystals with few anions or none in our tests, it missed measured formation enthalpies by 0.05 eV per atom and volumes by 1.5% on average."}, "notes": ["A learned potential took the relaxation's first steps, and DFT finished it. No distortion of lower symmetry was looked for, except any that an order of spins or orbitals brings, so the crystal may be unstable against one.", "The values with spin–orbit coupling rest on a further run, with no atom moved. All the others leave it out.", "The hull is built from a list of measured and predicted phases of these elements, in the same method. Most of those were relaxed by a learned potential and then loosely by DFT, which in a few left the potential's cell as it was.", "In our tests the cohesive energies of 22 transition metals missed by 0.4 eV per atom on average, and a compound carries its elements' errors in proportion.", "The states at the Fermi level are averaged over about 0.1 eV.", "A label such as B1 counts that element's sites, in the structure's order.", "The formation energy is relative to fcc Ce, hcp Re and α-rhombohedral B.", "r²SCAN leaves the 4f electron of trivalent Ce at the Fermi level, which can make an insulator a metal. A partly filled 4f shell has several states in r²SCAN, and a calculation can end in one that is up to 0.1 eV per atom above the lowest."], "structure": {"cell": {"a": 6, "b": 11.626, "c": 3.675}, "sites": [["Ce", "4g", 0.1261, 0.1504, 0], ["Re", "4g", 0.1353, 0.4089, 0], ["B", "4h", 0.025, 0.6901, 0.5], ["B", "4h", 0.1118, 0.5459, 0.5], ["B", "4h", 0.1389, 0.9687, 0.5], ["B", "4h", 0.2155, 0.8153, 0.5]], "relaxed_in": "r²SCAN", "before_relaxation": {"source": "a measured one from the Crystallography Open Database", "space_group": "Pbam", "cell": {"a": 6.013, "b": 11.619, "c": 3.626}, "sites": [["Ce", "4g", 0.1253, 0.1505, 0], ["Re", "4g", 0.1307, 0.4136, 0], ["B", "4h", 0.016, 0.689, 0.5], ["B", "4h", 0.111, 0.545, 0.5], ["B", "4h", 0.132, 0.969, 0.5], ["B", "4h", 0.219, 0.816, 0.5]]}}, "values": {"formation_energy_eV_per_atom": -0.609, "energy_above_hull_meV_per_atom": 0, "cohesive_energy_eV_per_atom": 6.66, "band_gap_eV": 0.0, "states_at_fermi_level_per_eV_per_atom": 0.32, "unenhanced_sommerfeld_coefficient_mJ_per_K2_per_mol_of_atoms": 0.76, "density_g_per_cm3": 9.58, "volume_Å3_per_atom": 10.68, "magnetic_order": "none", "formation_energy_with_spin_orbit_eV_per_atom": -0.603, "band_gap_with_spin_orbit_eV": 0.0, "states_at_fermi_level_with_spin_orbit_per_eV_per_atom": 0.33, "dimensions_of_bonding": 3, "is_polar": false, "nearest_neighbours_Å": {"B–B": 1.71, "Re–B": 2.32, "Ce–B": 2.71}, "neighbours": {"Ce": "14 B at 2.71 to 2.82 Å, 4 Re at 3.01 to 3.15 Å and 5 Ce (2 at 3.67, 2 at 3.79 and 1 at 3.81 Å)", "Re": "10 B at 2.32 to 2.44 Å, 1 Re at 2.67 Å and 4 Ce at 3.01 to 3.15 Å", "B1": "3 B (1 at 1.75, 1 at 1.85 and 1 at 1.86 Å), 2 Re at 2.37 Å and 4 Ce (2 at 2.76 and 2 at 2.82 Å)", "B2": "3 B (1 at 1.71 and 2 at 1.75 Å), 4 Re (2 at 2.42 and 2 at 2.44 Å) and 2 Ce at 2.71 Å", "B3": "3 B (1 at 1.75, 1 at 1.82 and 1 at 1.84 Å), 2 Re at 2.39 Å and 4 Ce at 2.80 Å", "B4": "3 B (1 at 1.84, 1 at 1.85 and 1 at 1.86 Å), 2 Re at 2.32 Å and 4 Ce (2 at 2.78 and 2 at 2.82 Å)"}, "lowest_mixture_of_other_formulas": [{"formula": "Ce2Re3B6", "space_group": "C2/c", "share_of_atoms": 0.458, "formation_energy_eV_per_atom": -0.558, "structure_is_from": "the Materials Project"}, {"formula": "CeB4", "space_group": "P4/mbm", "share_of_atoms": 0.417, "formation_energy_eV_per_atom": -0.666, "structure_is_from": "the Materials Project"}, {"formula": "ReB2", "space_group": "P6_3/mmc", "share_of_atoms": 0.125, "formation_energy_eV_per_atom": -0.459, "structure_is_from": "the Materials Project"}], "energy_above_that_mixture_meV_per_atom": -19}, "measured": ["Measured at an unlisted temperature: a = 6.013 Å, b = 11.619 Å and c = 3.626 Å (Izvestiya Akademii Nauk SSSR, Neorganicheskie Materialy 32, 44, 1996; COD 1511626). The relaxed volume is 1.2% larger. In the measured cell, the relaxed fractional coordinates put every atom within 0.07 Å of its measured place. One Re atom's nearest Re in the measured crystal lies at 2.55 Å, and in the relaxed one those two lie 2.67 Å apart. Either the calculation or the measurement may be at fault, since published coordinates are often much less sure than the cell.", "Measured: volume 10.56 Å³/atom (diffraction)."], "notes_on_the_results": {"notes": ["Another structure of this formula, one built by analogy with a form of ThReB₄, in space group Cmmm, is level with the crystal, and has nearly the same volume.", "The relaxed crystal is itself among the listed phases, one from the Materials Project, and the Materials Project or the COD lists a sample in its space group.", "No lower state came from starting with parallel or opposed spins."]}, "run_times": {"relaxation_and_ground_state": ["r²SCAN single point, 3 runs (24 atoms): from 38 s (150 k-points, light settings) to 96 s (32 k-points, spin-polarised) on 4 vCPUs (AMD EPYC), summing to 3.0 min.", "r²SCAN single point, 9 runs: from 23 s to 72 s (both of those: 24 atoms, 150 k-points, spin-polarised, light settings) on 16 vCPUs (AMD EPYC), summing to 7.5 min.", "r²SCAN relaxation (24 atoms, 160 k-points, 7 steps): 76 s on 16 vCPUs (AMD EPYC).", "r²SCAN single point with band energies (24 atoms, 210 k-points, bands at 153 k-points): 31 s on 16 vCPUs (AMD EPYC).", "r²SCAN single point with density of states (24 atoms, 72 k-points, 576-point k-mesh for the density of states): 23 s on 16 vCPUs (AMD EPYC).", "r²SCAN+SOC single point with density of states (24 atoms, 72 k-points, 576-point k-mesh for the density of states): 5.0 min on 16 vCPUs (AMD EPYC).", "Together these used 4.1 vCPU-hours."]}}